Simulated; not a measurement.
{"formula": "Sb2TeI", "space_group": "R-3m", "property": "electric field gradients and quadrupole couplings", "method": {"name": "r²SCAN+rVV10", "program": "dft", "known_error": "In our tests on 74 crystals, 83 quadrupole couplings of various elements lay typically 10% from the measured ones, and within 25% four times in five, though small ones can be far off."}, "notes": ["The gradients are for atoms at rest. Vzz is the tensor's principal value of largest size. A coupling is the size of eQVzz/h, for the isotope's tabulated quadrupole moment Q (Stone, IAEA, INDC(NDS)-0833, 2021). A site's number counts its element's sites in the structure's order.", "Spin–orbit coupling is left out, which can move the gradients at and beside Sb, Te and I. In our tests it moved some heavy elements' by next to nothing, and Bi's in Bi₂Se₃ by over half.", "The remaining notes are on the crystal's structure and ground state.", "The ground state's two gaps alone don't show whether spin–orbit coupling has inverted the bands.", "Without spin–orbit coupling, a narrow gap in r²SCAN+rVV10 of a compound of Sb, Te, Hg or Tl can be too wide as well as too narrow.", "With spin–orbit coupling a gap in r²SCAN+rVV10 is usually too narrow, unless the bands are inverted, so it needn't be nearer the real one than the gap without."], "caution": "The crystal's structure or ground state is in some doubt; see the notes after the results.", "structure": {"cell": {"a": 4.233, "c": 55.56}, "sites": [["Sb", "6c", 0, 0, 0.0588], ["Sb", "6c", 0, 0, 0.1807], ["Te", "6c", 0, 0, 0.305], ["I", "6c", 0, 0, 0.4293]], "relaxed_in": "r²SCAN+rVV10", "starting_structure": "a calculated one, made by putting other elements into a structure from the Materials Project or the Crystallography Open Database and relaxing it with the learned potential PET-OMat"}, "values": {"sites": {"Sb1": {"Vzz_1e21_V_per_m2": 1.29, "asymmetry": 0.0, "isotope": "121Sb", "quadrupole_coupling_size_MHz": 16.9, "highest_NQR_line_MHz": 5.07}, "Sb2": {"Vzz_1e21_V_per_m2": -11.5, "asymmetry": 0.0, "isotope": "121Sb", "quadrupole_coupling_size_MHz": 152, "highest_NQR_line_MHz": 45.5}, "Te": {"Vzz_1e21_V_per_m2": -4.47, "asymmetry": 0.0}, "I": {"Vzz_1e21_V_per_m2": 17.5, "asymmetry": 0.0, "Vzz_axis": "along c", "isotope": "127I", "quadrupole_coupling_size_MHz": 292, "highest_NQR_line_MHz": 87.5}}}, "ground_state": {"method": "r²SCAN+rVV10", "program": "dft", "energy_above_hull_meV_per_atom": 25, "magnetic_order": "none"}, "notes_on_the_results": {"notes": ["By Löwdin's projections, I's p orbital along the axis of Vzz holds 1.67 electrons, and the two across it 1.76 each on average. These counts move charge from anions to cations, so they compare only between sites with like neighbours, and to about 0.03 electron. In our tests an imbalance of under 0.2 electron followed the gradient poorly.", "The remaining notes are on the crystal's structure and ground state.", "The crystal's relaxation moved far from the starting structure."]}, "run_times": {"this_property": ["r²SCAN+rVV10 single point with electric field gradients (8 atoms, 169 k-points): 28 s on 4 vCPUs (Intel Xeon).", "r²SCAN+rVV10 single point (8 atoms, 169 k-points): 36 s on 4 vCPUs (Intel Xeon).", "Together these used 4.3 vCPU-minutes."]}}